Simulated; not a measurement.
{"formula": "CsSeS", "space_group": "P-1", "property": "relaxed structure and formation energy", "method": {"name": "r²SCAN+rVV10", "program": "dft"}, "notes": ["The hull is built from a list of measured and predicted phases of these elements, in the same method. Most of those were relaxed by a learned potential and then loosely by DFT, which in a few left the potential's cell as it was.", "The formation energy is relative to bcc Cs, trigonal Se and orthorhombic S₈.", "Our list of phases has no other structure of this formula, so none was compared."], "caution": "Some of these results are doubtful; see the notes after them.", "structure": {"cell": {"a": 4.704, "b": 6.181, "c": 7.709, "alpha": 75.32, "beta": 86.18, "gamma": 76.79}, "sites": [["Cs", "2i", 0.087, 0.3105, 0.2925], ["Se", "2i", 0.3175, 0.0642, 0.8796], ["S", "2i", 0.4665, 0.7306, 0.341]], "relaxed_in": "r²SCAN+rVV10", "before_relaxation": {"source": "a calculated one from the Alexandria database", "space_group": "P-1", "cell": {"a": 4.952, "b": 6.174, "c": 8.13, "alpha": 73.5, "beta": 84.78, "gamma": 76.43}, "sites": [["Cs", "2i", 0.1116, 0.3153, 0.2941], ["Se", "2i", 0.3218, 0.0576, 0.8862], ["S", "2i", 0.488, 0.7308, 0.3403]]}}, "values": {"formation_energy_eV_per_atom": -0.825, "energy_above_hull_meV_per_atom": 49, "cohesive_energy_eV_per_atom": 3.01, "band_gap_eV": 0.93, "gap_is_direct": false, "least_direct_gap_eV": 1.06, "density_g_per_cm3": 3.84, "volume_Å3_per_atom": 35.19, "magnetic_order": "none", "dimensions_of_bonding": 3, "is_polar": false, "nearest_neighbours_Å": {"Se–S": 2.19, "Cs–S": 3.5}, "neighbours": {"Cs": "5 S at 3.50 to 3.71 Å and 4 Se (1 at 3.62, 2 at 3.83 and 1 at 3.86 Å) [1 more Se at 4.52 Å]", "Se": "1 S at 2.19 Å, 1 Se at 2.47 Å (S–Se–Se 103°) and 4 Cs (1 at 3.62, 2 at 3.83 and 1 at 3.86 Å)", "S": "1 Se at 2.19 Å and 5 Cs at 3.50 to 3.71 Å"}, "lowest_mixture_of_other_formulas": [{"formula": "Cs2S5", "space_group": "P2_12_12_1", "share_of_atoms": 0.467, "formation_energy_eV_per_atom": -0.779, "structure_is_from": "the Materials Project"}, {"formula": "Cs2Se3", "space_group": "Cmc2_1", "share_of_atoms": 0.417, "formation_energy_eV_per_atom": -1.013, "structure_is_from": "the Materials Project"}, {"formula": "Cs2Se5", "space_group": "P2_12_12_1", "share_of_atoms": 0.117, "formation_energy_eV_per_atom": -0.75, "structure_is_from": "the Materials Project"}], "energy_above_that_mixture_meV_per_atom": 49}, "notes_on_the_results": {"notes": ["DFT reaches this structure both by itself and after a learned potential has taken the relaxation's first steps. No distortion of lower symmetry was looked for, except any that an order of spins or orbitals brings, so the crystal may be unstable against one.", "The relaxed crystal is itself among the listed phases, one from Alexandria.", "No moments survive from a start with parallel spins.", "The band gap is indirect, from the zone-boundary point k = (0, 0.5, 0) to Γ. The least direct gap lies at the zone-boundary point k = (0, 0.5, 0). Here k is in the reciprocal axes of the conventional cell.", "At its size, the gap in r²SCAN+rVV10 is typically 20 to 40% too narrow, by our tests, and can be under half the real one."], "on_the_method": {"known_error": "On compounds with a large volume per atom in our tests, it missed measured formation enthalpies by 0.06 eV per atom and volumes by 1.7% on average. Its competing phases and elements may have used any of our builds. Put on one zero, their energies agreed within 0.13 meV per atom in nine of ten, but about one magnetic run in fifty ended in another state."}}, "run_times": {"relaxation_and_ground_state": ["The learned potential PET-MAD, first guess at the structure, which DFT may not use (6 atoms): 14 s on 4 vCPUs (AMD EPYC).", "r²SCAN+rVV10 single point, 2 runs (6 atoms, 60 k-points, spin-polarised): 16 s each on 4 vCPUs (Intel Xeon).", "r²SCAN+rVV10 relaxation, 3 runs (6 atoms): from 8 s (60 k-points, 6 steps) to 11 s (192 k-points, 2 steps) on 16 vCPUs (Intel Xeon), summing to 30 s.", "r²SCAN+rVV10 single point with band energies, 2 runs (6 atoms, 120 k-points): 14 s (bands at 322 k-points) and 14 s (bands at 59 k-points) on 16 vCPUs (Intel Xeon).", "r²SCAN+rVV10 single point with band energies (6 atoms, 120 k-points, bands at 15 k-points): 17 s on 4 vCPUs (Intel Xeon).", "Together these used 20 vCPU-minutes."]}}